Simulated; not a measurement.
{"formula": "NaMgUBr6", "space_group": "P-31c", "property": "band gap", "method": {"name": "HSE06, without phonons or spin–orbit coupling", "program": "dft", "known_error": "We have no test on such magnets, and in our tests on four magnetic dioxides of actinides HSE06 missed the measured gap by 0.3 eV on average."}, "notes": ["Spin–orbit coupling, which is left out, splits a partly filled f shell, and may change this gap markedly.", "Coordinates of k are in the reciprocal axes of the conventional cell.", "The remaining notes are on the crystal's structure and ground state.", "The ground state's moments on uranium are the spins alone, without the orbital moments that spin–orbit coupling brings. The real moments on uranium, and their order, may be quite different, or they may vanish.", "r²SCAN+U can choose the wrong magnetic order, or give one to a crystal that really has none."], "caution": "The crystal's structure or ground state is in some doubt; see the notes after the results.", "values": {"band_gap_eV": 3.03, "gap_type": "direct", "valence_top_at": "Γ", "conduction_bottom_at": "Γ", "least_direct_gap_eV": 3.03, "band_gap_with_spin_orbit_eV": null, "sizes_of_the_largest_moments_within_atomic_spheres_μB": {"U": 2.79}}, "structure": {"cell": {"a": 7.155, "c": 13.044}, "sites": [["Na", "2b", 0, 0, 0], ["Mg", "2c", "1/3", "2/3", 0.25], ["U", "2d", "2/3", "1/3", 0.25], ["Br", "12i", 0.0253, 0.3632, 0.1293]], "relaxed_in": "r²SCAN+U (U = 1 eV on uranium)", "starting_structure": "a calculated one from the Alexandria database"}, "ground_state": {"method": "r²SCAN+U", "program": "dft", "energy_above_hull_meV_per_atom": 33, "band_gap_eV": 2.51, "band_gap_with_spin_orbit_eV": 2.19, "magnetic_order": "ferromagnetic", "kind_of_order_is_decided_in_this_method": false}, "notes_on_the_results": {"notes": ["Both edges belong to the majority spin.", "The valence bands are as high at a point near k = (0.61, −0.28, 0.08), to within 0.01 eV.", "HSE06 with spin–orbit coupling isn't set up here for magnets. The change that the coupling makes in r²SCAN+U would leave a gap of 2.72 eV, but what it does to this partly filled shell there needn't hold in HSE06.", "The remaining notes are on the crystal's structure and ground state.", "The magnetic order is undecided, since the lowest states are too close to rank with confidence. The spins lie 7.2 Å or more apart and hardly couple, so they would be paramagnetic at all but the lowest temperatures."]}, "run_times": {"this_property": ["HSE06 single point with band energies (18 atoms, 18 k-points, bands at 4 k-points, spin-polarised): 8.3 min on 16 vCPUs (Intel Xeon).", "HSE06 single point with band energies (18 atoms, 18 k-points, bands at 4 k-points, spin-polarised): 5.1 min on 32 vCPUs (Intel Xeon).", "PBEsol+U single point, 5 runs (18 atoms, 2×2×2 k-mesh, spin-polarised): 21 s to 5.9 min each on 4 vCPUs (Intel Xeon), summing to 14 min.", "PBEsol+U search for the lowest filling of the orbitals (18 atoms, 2×2×2 k-mesh, spin-polarised, light settings): 11 min on 4 vCPUs (Intel Xeon).", "Together these used 6.6 vCPU-hours."]}}